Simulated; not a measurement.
{"material": "amorphous Ge₂₃In₉Sb₅Se₆₃", "family": "selector and phase-change alloys", "design": {"base": "Se", "second": "Sb", "second_percent": 5, "third": "Ge", "third_percent": 23, "fourth": "In", "fourth_percent": 9}, "nominal_atomic_percent": {"Ge": 23.0, "In": 9.0, "Sb": 5.0, "Se": 63.0}, "method": "One cell of this glass, which learned potentials quenched from the melt and DFT then relaxed. One cell's values scatter about the glass's. The melts were cooled under a load, which was chosen to bring six trial glasses near their measured densities. So fast a quench leaves more disorder than a real glass has, and the composition may really crystallise or unmix. VASP then calculated the cells in r²SCAN+rVV10 at one k-point, without spin. A cell counts as relaxed if no force is over 0.15 eV/Å. A learned potential proposes how the ions follow a strain or a field, and directions in which it slides are pinned. That can leave one cell's modulus a fifth too high. The moduli are Voigt's averages, an upper bound. Neighbours are counted within 0.4 Å of the sum of their covalent radii but not across four-membered rings, and their means are over the atoms. The mean bond length averages each kind of bond's median. The formation energy is from the elements' crystals and molecules, whose runs had their own cutoff and k-meshes, with no correction. The electrons' responses are plain r²SCAN's. The spectrum is of independent electrons on a finer mesh, with the empty bands raised by HSE06's shift. Tauc's line is fitted where α is 100,000 to 400,000 per cm. The index is at 1550 nm, from that spectrum alone. The index leaves out the defects' absorption, below the Tauc gap or under 0.25 eV in r²SCAN. A nearly gapless cell's index can be a fifth from the others'.", "check_against_measurements": {"summary": "Against measurements on chalcogenide films and glasses, this method's mean error, and its root-mean-square error in a change, were: density 3% low and 4% (32 cases, and 1 with no value); Young's modulus 14% low and 20% (32 cases); index 7% high and 11% (18 cases); dielectric constant κ 4% high and 24% (8 cases, and 2 with no value); Tauc gap 22% low and 29% (27 cases). Over amorphous materials of all sorts, they were 1% high and 2% for 50 bond lengths, and 1% high and 13% for 53 coordination numbers. Between like materials the Tauc gap did no better than predicting no change. There were too few cases to judge dielectric constant κ. No formation energy or thermal conductivity was compared.", "properties": {"density": {"bar": "met", "least_change_taken_as_resolved": "10%"}, "Young's modulus": {"bar": "missed, with an error in a change of 20%, against a bar of 13% and 44% for predicting no change", "least_change_taken_as_resolved": "22%"}, "refractive index": {"bar": "missed, with an error in a change of 11%, against a bar of 3.5% and 22% for predicting no change", "least_change_taken_as_resolved": "13%"}, "mean bond length": {"bar": "missed, with an error in a change of 2.7% among films, against a bar of 2% and 22% for predicting no change", "least_change_taken_as_resolved": "4%"}, "mean coordination number": {"bar": "missed, with an error in a change of 13% (15% among films), against a bar of 10% and 69% for predicting no change", "least_change_taken_as_resolved": "17%"}}, "failed": {"Tauc gap, between like materials": "an error in a change of 29%, against a bar of 9% and 24% for predicting no change"}}, "atoms_in_the_cell": {"Ge": 23, "In": 9, "Sb": 5, "Se": 63}, "density_g_per_cm3": 4.539, "youngs_modulus_gpa": 18.472, "mean_coordination": 2.84, "mean_bond_length_angstrom": 2.486, "formation_energy_ev_per_atom": -0.271, "static_dielectric_constant": 11.035, "refractive_index": 2.644, "tauc_gap_ev": 1.497, "bulk_modulus_gpa": 13.658, "shear_modulus_gpa": 7.246, "electronic_dielectric_constant": 6.764, "hse06_gap_between_levels_at_gamma_ev": 1.401, "failures": [], "structure_from_the_learned_potential": {"cubic_cell_side_angstrom": 14.402, "positions_angstrom": {"Ge": [[3.386, 11.09, 4.593], [4.891, 9.581, 9.318], [10.966, 14.319, 9.888], [6.806, 0.677, 6.308], [10.025, 14.228, 6.52], [13.294, 10.897, 0.132], [0.061, 10.773, 6.205], [10.553, 11.01, 11.676], [2.215, 9.321, 0.46], [7.688, 7.862, 1.569], [4.87, 3.053, 3.349], [4.506, 3.034, 7.432], [1.845, 3.205, 5.117], [2.76, 12.225, 8.046], [4.818, 13.252, 13.805], [0.572, 8.786, 3.953], [6.818, 4.506, 0.661], [4.748, 12.879, 10.725], [5.2, 8.236, 2.348], [13.796, 7.434, 13.907], [1.461, 4.622, 13.105], [12.092, 5.683, 8.135], [0.112, 5.613, 5.636]], "In": [[12.518, 3.294, 11.884], [5.604, 6.352, 9.001], [10.736, 3.151, 0.958], [9.068, 2.97, 8.57], [7.59, 9.27, 5.145], [9.172, 6.996, 7.364], [10.838, 10.424, 5.988], [12.042, 0.273, 13.784], [10.365, 6.215, 13.553]], "Sb": [[9.91, 13.936, 2.155], [4.854, 13.687, 2.73], [4.244, 3.236, 12.132], [9.308, 6.507, 3.311], [7.538, 10.236, 12.882]], "Se": [[2.444, 5.514, 5.203], [7.585, 6.543, 13.927], [11.171, 1.478, 3.112], [2.3, 2.498, 13.727], [13.211, 2.461, 0.045], [9.042, 2.014, 6.044], [2.655, 2.229, 3.119], [10.924, 5.467, 6.074], [4.563, 9.37, 0.252], [6.564, 2.915, 13.377], [4.79, 4.928, 1.82], [14.024, 10.952, 3.863], [6.4, 1.379, 2.659], [5.683, 10.308, 3.724], [11.655, 3.577, 9.131], [9.509, 0.857, 14.307], [3.523, 5.696, 12.619], [9.085, 12.357, 12.932], [5.383, 8.052, 11.024], [8.369, 3.948, 2.338], [1.302, 8.419, 12.87], [3.653, 11.698, 12.449], [8.115, 13.164, 7.303], [3.243, 14.301, 0.807], [12.267, 7.245, 12.151], [2.551, 1.799, 6.896], [1.945, 9.204, 5.952], [9.285, 9.009, 11.388], [8.034, 5.386, 9.181], [13.896, 3.393, 5.01], [9.917, 9.343, 3.762], [10.873, 11.964, 9.551], [0.258, 4.501, 11.097], [0.245, 5.484, 0.57], [0.713, 12.87, 7.066], [5.876, 0.074, 12.059], [13.274, 7.209, 4.389], [12.896, 11.037, 12.21], [12.433, 12.883, 1.278], [2.172, 7.954, 2.429], [3.178, 14.073, 9.443], [3.667, 4.676, 8.881], [10.049, 3.824, 12.65], [12.849, 9.642, 7.428], [4.538, 12.039, 6.505], [11.123, 7.528, 9.165], [11.398, 5.766, 1.489], [6.163, 1.75, 8.509], [12.766, 8.843, 1.188], [8.717, 9.7, 7.422], [5.549, 3.963, 5.455], [8.977, 1.039, 10.368], [7.347, 6.69, 5.274], [12.8, 0.541, 11.302], [8.822, 9.748, 0.734], [0.037, 5.957, 7.957], [6.457, 12.585, 0.983], [6.319, 11.505, 9.617], [1.173, 11.462, 0.632], [11.109, 12.848, 4.913], [2.582, 10.278, 9.416], [5.247, 8.365, 7.338], [11.955, 0.332, 7.797]]}}, "structure_relaxed_by_dft": {"cubic_cell_side_angstrom": 14.473, "positions_angstrom": {"Ge": [[3.447, 11.205, 4.516], [4.953, 9.598, 9.312], [11.102, 14.385, 9.883], [6.882, 0.713, 6.33], [10.144, 14.303, 6.504], [13.361, 10.99, 0.093], [0.119, 10.852, 6.214], [10.669, 11.02, 11.505], [2.165, 9.36, 0.427], [7.382, 8.208, 1.303], [5.03, 3.068, 3.427], [4.652, 3.06, 7.52], [1.987, 3.231, 5.201], [2.877, 12.28, 8.035], [4.932, 13.257, 13.855], [0.586, 8.859, 3.959], [6.789, 4.522, 0.652], [4.875, 12.882, 10.758], [5.018, 8.228, 2.477], [13.712, 7.552, 14.082], [1.216, 4.697, 13.381], [12.31, 5.604, 8.215], [0.24, 5.662, 5.7]], "In": [[12.409, 3.346, 12.085], [5.813, 6.284, 9.09], [10.343, 2.832, 0.938], [9.187, 2.912, 8.569], [7.062, 9.168, 5.672], [9.545, 7.019, 7.363], [10.955, 10.466, 6.019], [11.916, 0.233, 13.845], [10.324, 6.204, 13.953]], "Sb": [[9.909, 13.723, 2.201], [4.81, 13.854, 2.715], [3.952, 3.213, 12.403], [9.326, 7.409, 3.008], [7.556, 10.341, 12.593]], "Se": [[2.586, 5.548, 5.254], [7.571, 6.578, 13.967], [10.967, 1.295, 3.157], [2.019, 2.589, 14.077], [12.927, 2.491, 0.21], [9.139, 2.012, 6.008], [2.83, 2.19, 3.241], [11.194, 5.345, 6.136], [4.528, 9.348, 0.297], [6.39, 2.956, 13.428], [4.841, 4.957, 1.931], [14.153, 11.051, 3.861], [6.486, 1.379, 2.615], [5.792, 10.385, 3.771], [11.722, 3.581, 9.312], [9.335, 0.572, 14.385], [3.325, 5.701, 12.851], [9.135, 12.428, 12.582], [5.398, 8.049, 11.009], [8.378, 4.028, 2.288], [1.172, 8.392, 12.966], [3.83, 11.642, 12.474], [8.215, 13.227, 7.217], [3.315, 14.384, 0.668], [12.098, 7.288, 12.428], [2.685, 1.839, 7.002], [2.014, 9.295, 5.906], [9.336, 9.061, 11.191], [8.256, 5.424, 9.102], [14.106, 3.441, 5.034], [10.148, 9.736, 3.604], [11.257, 12.045, 9.442], [0.091, 4.577, 11.329], [14.406, 5.587, 0.747], [0.796, 12.926, 7.134], [6.028, 14.455, 12.093], [13.41, 7.254, 4.501], [12.975, 11.129, 12.231], [12.495, 12.943, 1.269], [2.037, 7.941, 2.349], [3.317, 14.096, 9.476], [3.821, 4.69, 8.994], [9.919, 3.879, 12.848], [12.997, 9.631, 7.417], [4.633, 12.079, 6.478], [11.408, 7.534, 9.178], [11.29, 6.066, 1.959], [6.312, 1.777, 8.593], [12.754, 9.027, 1.25], [8.861, 9.668, 7.461], [5.734, 3.98, 5.545], [9.071, 0.964, 10.366], [7.875, 6.679, 5.038], [12.83, 0.605, 11.425], [8.786, 9.897, 0.416], [0.193, 5.841, 8.048], [6.443, 12.59, 1.077], [6.412, 11.499, 9.541], [1.195, 11.526, 0.567], [11.295, 12.884, 4.941], [2.672, 10.299, 9.38], [5.146, 8.234, 7.318], [12.055, 0.429, 7.787]]}}, "run_times": ["melt and quench on a learned NEP in LAMMPS, and an anneal on PET-MAD-S 1.6, 6 runs (100 atoms): 748 to 1,102 s each on 4 vCPUs (AMD EPYC, Intel Xeon).", "r²SCAN+rVV10 relaxation in VASP, 6 runs (100 atoms): 547 to 1,148 s each on 16 vCPUs (AMD EPYC, Intel Xeon).", "r²SCAN response to a field in VASP, 4 runs (100 atoms): 928 to 2,407 s each on 16 vCPUs (AMD EPYC, Intel Xeon).", "r²SCAN+rVV10 force constants in VASP, 4 runs (100 atoms): 477 to 868 s each on 16 vCPUs (AMD EPYC).", "r²SCAN+rVV10 elastic constants in VASP, 6 runs (100 atoms): 812 to 1,132 s each on 16 vCPUs (AMD EPYC, Intel Xeon).", "HSE06 levels in VASP, 4 runs (100 atoms): 239 to 327 s each on 16 vCPUs (AMD EPYC, Intel Xeon).", "r²SCAN optical spectrum in VASP, 4 runs (100 atoms): 612 to 1,001 s each on 16 vCPUs (AMD EPYC, Intel Xeon)."]}